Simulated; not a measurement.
{"formula": "ZnS", "space_group": "R3m", "property": "band gap", "method": {"name": "HSE06, without phonons or spin–orbit coupling, but for the values that name the coupling", "program": "dft", "known_error": "In our tests on 150 semiconductors to which it gave 1 to 4 eV, HSE06 missed the measured gap by 0.3 eV on average, and was up to about 1 eV too narrow in ionic ones."}, "values": {"band_gap_eV": 3.38, "gap_type": "direct", "valence_top_at": "Γ", "conduction_bottom_at": "Γ", "least_direct_gap_eV": 3.38, "band_gap_with_spin_orbit_eV": 3.36}, "measured": ["Measured on ZnS (β, F-43m): band gap 3.6 eV (0 K).", "Measured on ZnS (zincblende, F-43m): band gap 3.68 eV (300 K).", "Measured on ZnS (zincblende, F-43m): band gap 3.54 eV (300 K, direct).", "Measured on ZnS (sphalerite, F-43m): band gap 3.67 eV.", "Measured on ZnS (sphalerite, F-43m): band gap 3.6 eV.", "Measured on ZnS (zincblende, F-43m): band gap 3.8 eV (direct)."], "structure": {"cell": {"a": 3.81, "c": 168.079}, "sites": [["Zn", "3a", 0, 0, 0], ["Zn", "3a", 0, 0, 0.0371], ["Zn", "3a", 0, 0, 0.0926], ["Zn", "3a", 0, 0, 0.1297], ["Zn", "3a", 0, 0, 0.1852], ["Zn", "3a", 0, 0, 0.2408], ["Zn", "3a", 0, 0, 0.2963], ["Zn", "3a", 0, 0, 0.3519], ["Zn", "3a", 0, 0, 0.4074], ["Zn", "3a", 0, 0, 0.4815], ["Zn", "3a", 0, 0, 0.5371], ["Zn", "3a", 0, 0, 0.5926], ["Zn", "3a", 0, 0, 0.6482], ["Zn", "3a", 0, 0, 0.7223], ["Zn", "3a", 0, 0, 0.7778], ["Zn", "3a", 0, 0, 0.8334], ["Zn", "3a", 0, 0, 0.8889], ["Zn", "3a", 0, 0, 0.9445], ["S", "3a", 0, 0, 0.0139], ["S", "3a", 0, 0, 0.051], ["S", "3a", 0, 0, 0.1065], ["S", "3a", 0, 0, 0.1436], ["S", "3a", 0, 0, 0.1991], ["S", "3a", 0, 0, 0.2547], ["S", "3a", 0, 0, 0.3102], ["S", "3a", 0, 0, 0.3658], ["S", "3a", 0, 0, 0.4213], ["S", "3a", 0, 0, 0.4954], ["S", "3a", 0, 0, 0.551], ["S", "3a", 0, 0, 0.6065], ["S", "3a", 0, 0, 0.662], ["S", "3a", 0, 0, 0.7361], ["S", "3a", 0, 0, 0.7917], ["S", "3a", 0, 0, 0.8473], ["S", "3a", 0, 0, 0.9028], ["S", "3a", 0, 0, 0.9584]], "relaxed_in": "r²SCAN", "starting_structure": "a calculated one from the Materials Project"}, "ground_state": {"method": "r²SCAN", "program": "dft", "energy_above_hull_meV_per_atom": 0, "band_gap_eV": 2.71, "magnetic_order": "none"}, "notes_on_the_results": {"notes": ["The gap with spin–orbit coupling is HSE06's, less the 0.02 eV that the coupling takes from the gap in r²SCAN on this structure."]}, "run_times": {"this_property": ["HSE06 single point with band energies (36 atoms, 49 k-points, bands at 1 k-point): 1.9 min on 32 vCPUs (Intel Xeon).", "r²SCAN+SOC single point with band energies (36 atoms, 49 k-points, with a search for the band edges over many further k-points): 3.4 min on 16 vCPUs (Intel Xeon).", "Together these used 1.9 vCPU-hours.", "Of these, the runs added for a study of the band edges with spin–orbit coupling (methods run: r²SCAN+SOC) used 54 vCPU-minutes.", "A calculation may also rest on runs that weren't added for it."]}}